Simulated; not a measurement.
{"formula": "Sr13Mg2", "space_group": "P-1", "property": "relaxed structure and formation energy", "method": {"name": "r²SCAN", "program": "dft", "known_error": "On alloys and other crystals with few anions or none in our tests, it missed measured formation enthalpies by 0.05 eV per atom and volumes by 1.5% on average. Its competing phases and elements may have used any of our builds. Put on one zero, their energies agreed within 0.13 meV per atom in nine of ten, but about one magnetic run in fifty ended in another state."}, "notes": ["A learned potential took the relaxation's first steps, and DFT finished it. No distortion of lower symmetry was looked for, except any that an order of spins or orbitals brings, so the crystal may be unstable against one.", "The hull is built from a list of measured and predicted phases of these elements, in the same method. Most of those were relaxed by a learned potential and then loosely by DFT, which in a few left the potential's cell as it was.", "The states at the Fermi level are averaged over about 0.1 eV.", "A label such as Sr1 counts that element's sites, in the structure's order.", "The formation energy is relative to fcc Sr (ferromagnetic in r²SCAN, unlike the real metal; the moments lower that metal by about 8 meV per Sr atom) and hcp Mg.", "Our list of phases has no other structure of this formula, so none was compared."], "caution": "Some of these results are doubtful; see the notes after them.", "values": {"formation_energy_eV_per_atom": 0.007, "energy_above_hull_meV_per_atom": 30, "cohesive_energy_eV_per_atom": 1.78, "band_gap_eV": 0.0, "states_at_fermi_level_per_eV_per_atom": 0.82, "unenhanced_sommerfeld_coefficient_mJ_per_K2_per_mol_of_atoms": 1.94, "density_g_per_cm3": 2.54, "volume_Å3_per_atom": 51.73, "magnetic_order": "ferromagnetic", "kind_of_order_is_decided_in_this_method": false, "net_moment_μB_per_formula_unit": 1.07, "dimensions_of_bonding": 3, "is_polar": false, "nearest_neighbours_Å": {"Sr–Mg": 3.65, "Sr–Sr": 3.84}, "neighbours": {"Sr1 and Sr4": "12 Sr at 4.07 to 4.58 Å", "Sr2": "2 Mg at 3.71 Å and 11 Sr at 4.07 to 4.50 Å", "Sr3": "2 Mg at 3.94 and 3.97 Å and 11 Sr at 4.07 to 4.58 Å", "Sr5": "2 Mg at 3.69 and 3.79 Å and 10 Sr at 3.99 to 4.50 Å", "Sr6": "1 Mg at 3.65 Å and 9 Sr at 3.84 to 4.39 Å", "Sr7": "1 Mg at 3.82 Å and 11 Sr at 4.10 to 4.52 Å", "Mg": "8 Sr at 3.65 to 3.97 Å"}, "lowest_mixture_of_other_formulas": [{"formula": "Sr", "share_of_atoms": 0.8}, {"formula": "SrMg2", "space_group": "P6_3/mmc", "share_of_atoms": 0.2, "formation_energy_eV_per_atom": -0.111, "structure_is_from": "the Materials Project"}], "energy_above_that_mixture_meV_per_atom": 30}, "structure": {"cell": {"a": 7.554, "b": 9.936, "c": 11.344, "alpha": 69.35, "beta": 77.67, "gamma": 81.54}, "sites": [["Sr", "1a", 0, 0, 0], ["Sr", "2i", 0.0378, 0.4183, 0.7027], ["Sr", "2i", 0.2141, 0.1759, 0.2357], ["Sr", "2i", 0.2572, 0.5992, 0.937], ["Sr", "2i", 0.2723, 1.0016, 0.6391], ["Sr", "2i", 0.4426, 0.3844, 0.411], ["Sr", "2i", 0.4769, 0.7973, 0.1576], ["Mg", "2i", 0.1402, 0.7781, 0.4653]], "relaxed_in": "r²SCAN", "before_relaxation": {"source": "a calculated one from the Alexandria database", "space_group": "P-1", "cell": {"a": 7.601, "b": 9.975, "c": 10.914, "alpha": 68.51, "beta": 79.49, "gamma": 81.32}, "sites": [["Sr", "1a", 0, 0, 0], ["Sr", "2i", 0.042, 0.4188, 0.7006], ["Sr", "2i", 0.2082, 0.1739, 0.2364], ["Sr", "2i", 0.2559, 0.5944, 0.9427], ["Sr", "2i", 0.2764, 0.998, 0.6418], ["Sr", "2i", 0.4455, 0.3826, 0.4087], ["Sr", "2i", 0.4745, 0.7984, 0.1569], ["Mg", "2i", 0.1365, 0.7862, 0.4611]]}}, "notes_on_the_results": {"notes": ["The relaxed crystal is itself among the listed phases, one from Alexandria.", "The magnetic order is undecided, since a rougher run with opposed spins, which are slight within the atomic spheres, ended near or below parallel spins and wasn't followed up. DFT often gives a metal weak moments that the real one lacks, so this one's may not be real.", "A distortion to a lower symmetry shifts atoms by up to 0.02 Å, which is averaged out in the structure that is given."]}, "run_times": {"relaxation_and_ground_state": ["The learned potential PET-MAD, first guess at the structure, which DFT may not use (15 atoms): 16 s on 4 vCPUs (AMD EPYC).", "r²SCAN single point (15 atoms, 12 k-points, spin-polarised): 44 min on 4 vCPUs (AMD EPYC).", "r²SCAN relaxation, 8 runs (15 atoms): from 38 s (60 k-points, 7 steps) to 9.6 min (60 k-points, spin-polarised, 8 steps) on 16 vCPUs (AMD EPYC), summing to 31 min.", "r²SCAN single point, 16 runs (light settings): from 10 s (15 atoms, 45 k-points) to 2.5 min (30 atoms, 24 k-points, spin-polarised) on 16 vCPUs (AMD EPYC), summing to 19 min.", "r²SCAN single point with band energies (15 atoms, 120 k-points, bands at 214 k-points, spin-polarised): 7.2 min on 16 vCPUs (AMD EPYC).", "Together these used 18 vCPU-hours."]}}